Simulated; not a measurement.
{"formula": "RbCuIrBr6", "space_group": "C2", "property": "band gap", "method": {"name": "HSE06, without phonons or spin–orbit coupling, but for the values that name the coupling", "program": "dft", "known_error": "In our tests on 44 magnetic insulators of 3d metals, HSE06 missed the measured gap, mostly an edge of absorption, by 0.7 eV on average, and was usually too wide."}, "notes": ["The least direct gap is taken within one spin.", "HSE06's band edges were sought on its k-mesh, at points where the ground state's bands lie at or near their edges, and where its own levels pointed to a narrower gap. So a place that symmetry doesn't fix is usually taken from those bands, and is only rough.", "That is with the moments along c, and is only an estimate, since a magnet's band edges may be other states in the two methods.", "Coordinates of k are in the reciprocal axes of the conventional cell.", "The remaining notes are on the crystal's structure and ground state.", "r²SCAN binds monovalent Cu in halides too weakly against divalent Cu and the metal, by 0.3 to 0.5 eV for each Cu atom in our tests against measurement. So it makes the real CuCl, CuBr and CuI unstable, and halides with less Cu too stable.", "r²SCAN+rVV10 can choose the wrong magnetic order, or give one to a crystal that really has none."], "caution": "The crystal's structure or ground state is in some doubt; see the notes after the results.", "values": {"band_gap_eV": 1.4, "gap_type": "indirect", "valence_top_at": "zone-boundary point k = (0, 1, 0)", "conduction_bottom_at": "near k = (0.4, 0, 0.4)", "least_direct_gap_eV": 1.45, "least_direct_gap_at": "near k = (0.44, 0, 0.44)", "band_gap_with_spin_orbit_eV": 1.32, "sizes_of_the_largest_moments_within_atomic_spheres_μB": {"Cu": 0.61}}, "structure": {"cell": {"a": 6.455, "b": 11.427, "c": 7.662, "beta": 90.56}, "sites": [["Rb", "2a", 0, 0, 0], ["Cu", "2b", 0, 0.3384, 0.5], ["Ir", "2b", 0, 0.6764, 0.5], ["Br", "4c", 0.1453, 0.5192, 0.3175], ["Br", "4c", 0.1824, 0.8282, 0.3254], ["Br", "4c", 0.1926, 0.1877, 0.2999]], "relaxed_in": "r²SCAN+rVV10", "starting_structure": "a calculated one from the Alexandria database"}, "ground_state": {"method": "r²SCAN+rVV10", "program": "dft", "energy_above_hull_meV_per_atom": 66, "band_gap_eV": 0.27, "band_gap_with_spin_orbit_eV": 0.18, "magnetic_order": "ferromagnetic", "kind_of_order_is_decided_in_this_method": false}, "notes_on_the_results": {"notes": ["Both edges belong to the minority spin.", "The gap with spin–orbit coupling is HSE06's, less the 0.08 eV that the coupling takes from the gap in r²SCAN+rVV10 on this structure.", "The coupling changes the ground state's gap by at most a third, and on average narrows its direct gaps by under a third of the least one, so the bands are taken not to be inverted by it.", "The remaining notes are on the crystal's structure and ground state.", "The crystal's relaxation began in space group P312 with 9 atoms in the primitive cell, and didn't keep that symmetry.", "The magnetic order is undecided, since the lowest states are too close to rank with confidence."]}, "run_times": {"this_property": ["HSE06 single point with band energies, 2 runs (9 atoms, 24 k-points, spin-polarised): 41 s (bands at 4 k-points) and 58 s (bands at 14 k-points) on 16 vCPUs (Intel Xeon)."]}}